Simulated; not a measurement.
{"formula": "Gd2MoO6", "space_group": "I4_1/acd", "property": "relaxed structure and formation energy", "method": {"name": "r²SCAN", "program": "dft", "known_error": "On oxides and halides in our tests, it missed measured formation enthalpies by 0.07 eV per atom and volumes by 1% on average. Its competing phases and elements may have used one too. Put on one zero, their energies agreed within 0.13 meV per atom in nine of ten, but about one magnetic run in fifty ended in another state."}, "notes": ["A learned potential took the relaxation's first steps, and DFT finished it. No distortion of lower symmetry was looked for, except any that an order of spins or orbitals brings, so the crystal may be unstable against one.", "The hull is built from a list of measured and predicted phases of these elements, in the same method. Most of those were relaxed by a learned potential and then loosely by DFT, which in a few left the potential's cell as it was.", "In our tests the cohesive energies of 22 transition metals missed by 0.4 eV per atom on average, and a compound carries its elements' errors in proportion.", "A label such as O1 counts that element's sites, in the structure's order.", "The formation energy is relative to ferromagnetic hcp Gd, bcc Mo and O₂ molecules.", "The gap in r²SCAN is typically 20 to 30% too narrow, by our tests.", "r²SCAN can choose the wrong magnetic order, or give one to a crystal that really has none."], "structure": {"origin_choice": 2, "cell": {"a": 5.548, "c": 31.24}, "sites": [["Gd", "16d", 0, 0.25, 0.0373], ["Mo", "8a", 0, 0.25, 0.375], ["O", "16e", 0.2427, 0, 0.25], ["O", "32g", 0.1722, 0.0741, 0.8382]], "relaxed_in": "r²SCAN", "before_relaxation": {"source": "a guess, made by putting other elements into another crystal's structure, and relaxing or resizing it with learned potentials", "space_group": "I4_1/acd", "origin_choice": 2, "cell": {"a": 5.56, "c": 31.092}, "sites": [["Gd", "16d", 0, 0.25, 0.0374], ["Mo", "8a", 0, 0.25, 0.375], ["O", "16e", 0.2418, 0, 0.25], ["O", "32g", 0.1709, 0.0732, 0.8382]]}}, "values": {"formation_energy_eV_per_atom": -3.138, "energy_above_hull_meV_per_atom": 9, "cohesive_energy_eV_per_atom": 6.55, "band_gap_eV": 2.77, "gap_is_direct": false, "least_direct_gap_eV": 2.87, "density_g_per_cm3": 7.0, "volume_Å3_per_atom": 13.36, "magnetic_order": "antiferromagnetic", "kind_of_order_is_decided_in_this_method": true, "net_moment_μB_per_formula_unit": 0.0, "dimensions_of_bonding": 3, "is_polar": false, "nearest_neighbours_Å": {"Mo–O": 1.78, "Gd–O": 2.26}, "neighbours": {"Gd": "8 O (4 at 2.26 to 2.31 and 4 at 2.58 to 2.61 Å)", "Mo": "4 O at 1.78 Å [MoO₄ tetrahedron, angles 100 to 114°]", "O1": "4 Gd (2 at 2.26 and 2 at 2.31 Å)", "O2": "1 Mo at 1.78 Å and 2 Gd at 2.58 and 2.61 Å"}, "shortest_distances_of_other_pairs_Å": {"Gd–Gd": 3.62, "Gd–Mo": 3.9, "Mo–Mo": 3.92}, "lowest_mixture_of_other_formulas": [{"formula": "Gd6MoO12", "space_group": "R-3", "share_of_atoms": 0.528, "formation_energy_eV_per_atom": -3.449, "structure_is_by_analogy": true}, {"formula": "Gd2Mo3O12", "space_group": "C2/c", "share_of_atoms": 0.472, "formation_energy_eV_per_atom": -2.701, "structure_is_from": "the Materials Project"}], "energy_above_that_mixture_meV_per_atom": -42}, "measured": ["Measured on Gd2MoO6 (C2/c): band gap 3.28 eV (powder, absorption edge from reflection spectrum)."], "notes_on_the_results": {"notes": ["Through its 8 O, Gd shares edges with 8 Gd, and corners with 4 Mo. Through its 4 O, Mo shares corners with 8 Gd.", "The crystal lies 9 meV per atom above another structure of this formula, one from the Materials Project in space group C2/c. That structure has a formation energy of −3.147 eV per atom and 13.2 Å³ per atom, and is listed with 36 atoms in its primitive cell. On its own mesh of k-points, that structure's gap is 2.4 eV in r²SCAN (a full calculation may find another magnetic order, and a gap that differs by about 1 eV). The Materials Project or the COD lists a sample in that space group.", "The relaxed crystal is itself among the listed phases, one built by analogy with a form of Pr₂MoO₆.", "The band gap is indirect, from the zone-boundary point k = (0.5, 0, 0.5) to Γ. The least direct gap lies at Γ. Here k is in the reciprocal axes of the conventional cell."]}, "run_times": {"relaxation_and_ground_state": ["The learned potential PET-OMat, first guess at the structure, which DFT may not use (36 atoms): 24 s on 4 vCPUs (Intel Xeon).", "r²SCAN single point, 7 runs (36 atoms, spin-polarised): from 30 s to 48 s (both of those: 25 k-points, light settings) on 4 vCPUs (AMD EPYC), summing to 4.6 min.", "r²SCAN single point, 27 runs (spin-polarised): from 10 s (36 atoms, 25 k-points, light settings) to 92 s (36 atoms, 100 k-points) on 16 vCPUs, summing to 13 min.", "r²SCAN relaxation (36 atoms, 25 k-points, spin-polarised, 6 steps): 21 s on 16 vCPUs (AMD EPYC).", "r²SCAN single point with band energies, 6 runs (36 atoms, 100 k-points, spin-polarised): from 51 s (bands at 6 k-points) to 84 s (bands at 30 k-points) on 16 vCPUs (AMD EPYC), summing to 6.3 min.", "Together these used 5.5 vCPU-hours."]}}